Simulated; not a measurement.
{"formula": "Ga2O3", "space_group": "C2/m", "property": "relaxed structure and ground state", "method": {"name": "r²SCAN", "program": "ABINIT 10.8.3", "in_general": "The crystal is relaxed with density functional theory in ABINIT, a plane-wave PAW code, using r²SCAN, a meta-GGA functional, with spin. DFT starts from a learned potential's guess (PET-MAD or PET-OMat) where that lies near the starting structure, and from the starting structure too where the guess goes far. A few collinear magnetic orders are tried wherever a moment survives, and the relaxation keeps the starting symmetry unless such an order lowers it. All this is at 0 K, for perfectly ordered crystals, without zero-point energy, spin–orbit coupling, a Hubbard U or long-range dispersion forces. ABINIT's PAW files are the JTH set, which was made with PBE.", "caveats": ["With this program's PAW files, the formation energies of some oxides, nitrides and fluorides lay 0.04 to 0.07 eV per atom from another program's in tests."]}, "structure": {"cell": {"a": 12.264, "b": 3.043, "c": 5.81, "beta": 103.78}, "sites": [["Ga", "4i", 0.0901, 0, 0.2941], ["Ga", "4i", 0.3412, 0, 0.1864], ["O", "4i", 0.1638, 0, 0.6085], ["O", "4i", 0.1734, 0, 0.0639], ["O", "4i", 0.4965, 0, 0.7567]], "relaxed_in": "r²SCAN", "starting_structure": "a measured one from the Crystallography Open Database", "before_relaxation": {"space_group": "C2/m", "cell": {"a": 12.214, "b": 3.037, "c": 5.798, "beta": 103.83}, "sites": [["Ga", "4i", 0.0905, 0, 0.2946], ["Ga", "4i", 0.3413, 0, 0.186], ["O", "4i", 0.1645, 0, 0.6098], ["O", "4i", 0.1733, 0, 0.0632], ["O", "4i", 0.4959, 0, 0.7566]]}}, "values": {"volume_Å3_per_atom": 10.53, "density_g_per_cm3": 5.91, "formation_energy_eV_per_atom": -2.07, "band_gap_eV": 3.01, "least_direct_gap_eV": 3.04, "magnetic_order": "none"}, "measured": ["Measured at 273 K: a = 12.214 Å, b = 3.037 Å, c = 5.798 Å and β = 103.83° (Åhman et al., Acta Crystallographica C, 1996; COD 2004987). The relaxed volume is 0.8% larger. In the measured cell, the relaxed fractional coordinates put every atom within 0.01 Å of its measured place."], "notes_on_the_results": {"notes": ["Relaxed Ga₂O₃: space group C2/m, 10 atoms in the primitive cell, 10.53 Å³ per atom, 5.91 g/cm³", "Neighbours: Ga1 has 4 O (3 at 1.84 and 1 at 1.87 Å) [GaO₄ tetrahedron, angles 106 to 119°]. Ga2 has 6 O (3 at 1.94, 1 at 2.01 and 2 at 2.08 Å) [GaO₆ octahedron, angles 81 to 103°]. O1 has 3 Ga (1 at 1.84 and 2 at 1.94 Å). O2 has 4 Ga (1 at 1.87, 1 at 2.01 and 2 at 2.08 Å). O3 has 3 Ga (2 at 1.84 and 1 at 1.94 Å). The shortest Ga–Ga distance is 3.04 Å.", "Formation energy: −2.070 eV per atom, from α-Ga (space group Cmce) and O₂ molecules.", "Magnetism: no moments survive from a start with parallel spins.", "Band gap (r²SCAN): 3.01 eV, indirect, from a point near k = (0.98, 0.1, −0.5) to Γ. The least direct gap is 3.04 eV, at Γ. Here k is in the reciprocal axes of the conventional cell."]}, "run_times": {"this_calculation": ["ABINIT, r²SCAN single point, 2 runs (10 atoms): 1.9 min (60 k-points, spin-polarised, light settings) and 4.1 min (200 k-points) on 16 vCPUs (AMD EPYC).", "The learned potential PET-OMat, finite-difference Hessian to precondition DFT's relaxation (10 atoms): 11 s on 4 vCPUs (AMD EPYC).", "ABINIT, r²SCAN relaxation (10 atoms, 60 k-points, 2 steps): 3.6 min on 16 vCPUs (AMD EPYC).", "ABINIT, r²SCAN single point with band energies (10 atoms, 96 k-points, bands at 227 k-points): 4.8 min on 16 vCPUs (AMD EPYC).", "Together these used 3.9 vCPU-hours."]}}